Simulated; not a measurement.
{"series": "Exchange of hydroxide, oxide or water for H₂O₂, to give Te(IV) with n × peroxide, at a net charge of 0", "what_changes": "the number of ligands, n", "about": "These values are gathered from the members' own records, and the series may have further members that aren't given here. A pair of members is compared in the methods that have both. The methods disagree on it if two put it in opposite orders, each by more than any stated margin, and it's otherwise too close to tell if one is within that margin. Signs are counted likewise. A percentage is null where the mean size is within the margin. Agreement between methods doesn't show that they're right.", "quantities": [{"quantity": "log₁₀ K of exchange, with 12 outer waters", "methods_and_checks": ["Single points in def2-TZVPD and SMD water, with any CCSD(T) in a local approximation (DLPNO) and near its basis limit, on B3LYP-D4's structures and vibrations of the lowest forms that a learned potential proposed, at 25 °C. Any CCSD(T) has ωB97M-V's outer waters. All methods share their arrangements, which scatter by about 6 kJ/mol a solute, so small differences between members may be chance. We found too few measured constants of this sort to check it. As a rough guide, this is the check of our binding constants. Against 553 binding constants that were measured, or follow from measured constants, ωB97M-V's values with 12 outer waters were 2.5 powers of ten off on average (50% of their mean size), with a mean error of +1.8."], "agreement": {"margin": 0.5, "all methods": {"on_each_pair's_order": {"agree": 0, "disagree": 0, "too_close_to_tell": 1}}, "PBE0-D3(BJ) against ωB97M-V": {"on_each_pair's_order": {"agree": 0, "disagree": 0, "too_close_to_tell": 1}, "mean_difference": 0.4, "mean_absolute_difference_as_percent_of_the_mean_size": null}, "r²SCAN-D4 against ωB97M-V": {"on_each_pair's_order": {"agree": 0, "disagree": 0, "too_close_to_tell": 1}, "mean_difference": 1.15, "mean_absolute_difference_as_percent_of_the_mean_size": null}}}, {"quantity": "log₁₀ K of exchange, with no outer waters", "methods_and_checks": ["Single points in def2-TZVPD and SMD water, with any CCSD(T) in a local approximation (DLPNO) and near its basis limit, on B3LYP-D4's structures and vibrations of the lowest forms that a learned potential proposed, at 25 °C. Each species' form was chosen by ωB97M-V, allowing for outer waters, and so needn't be its lowest without them, or in another method. We found too few measured constants of this sort to check it. As a rough guide, this is the check of our binding constants. Against 553 binding constants that were measured, or follow from measured constants, ωB97M-V's values with no outer waters were 9.3 powers of ten off on average (185% of their mean size), with a mean error of +9.3."], "agreement": {"margin": 0.5, "all methods": {"on_each_pair's_order": {"agree": 1, "disagree": 0}}, "PBE0-D3(BJ) against ωB97M-V": {"on_each_pair's_order": {"agree": 1, "disagree": 0}, "mean_difference": 0.25, "mean_absolute_difference_as_percent_of_the_mean_size": 21.7}, "r²SCAN-D4 against ωB97M-V": {"on_each_pair's_order": {"agree": 1, "disagree": 0}, "mean_difference": 1.5, "mean_absolute_difference_as_percent_of_the_mean_size": 130.4}, "LC-ωPBE-D3(BJ) against ωB97M-V": {"on_each_pair's_order": {"agree": 1, "disagree": 0}, "mean_difference": -0.45, "mean_absolute_difference_as_percent_of_the_mean_size": 39.1}, "CCSD(T) against ωB97M-V": {"on_each_pair's_order": {"agree": 1, "disagree": 0}, "mean_difference": -0.75, "mean_absolute_difference_as_percent_of_the_mean_size": 65.2}}}, {"quantity": "the product's shortest bond from the centre to that ligand, in Å", "methods_and_checks": ["B3LYP-D4 in C-PCM water, with no outer waters. Each species' form was chosen by ωB97M-V, allowing for outer waters, and so needn't be its lowest without them, or in another method."]}]}